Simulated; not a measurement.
{"formula": "CaPtF6", "space_group": "R-3", "property": "Seebeck coefficient against doping and temperature", "of": {"carriers": "electrons"}, "method": {"name": "Boltzmann equation at a constant relaxation time, on r²SCAN's bands with spin–orbit coupling", "program": "The DFT code and BoltzTraP2 26.3.1"}, "notes": ["BoltzTraP2 interpolated the bands from 60 k-points that symmetry leaves distinct, and misses further points near the edges by about 1 meV.", "Each mass is that of one parabolic band with as many electrons and the same conductivity or Seebeck coefficient.", "The values without an axis are for grains of all orientations side by side.", "While one sign of carrier conducts, the coefficient depends on how the relaxation time changes with energy, and not on its length. The second set of values has scattering in proportion to the density of states, which in doped crystals missed measurements by more, nearly always falling short, and sometimes had the wrong sign.", "Doping only moves the Fermi level in the static crystal's bands, which is crude at 10²¹ per cm³. Phonon drag and polarons are left out, and whether the crystal can be so doped or so heated isn't calculated.", "The remaining notes are on the crystal's structure and ground state.", "In our tests on compounds of Rh, Ir, Pd, Pt or Au with oxygen or a halogen, the gap in r²SCAN was typically 30 to 50% narrower than HSE06's, which may itself be too wide.", "With spin–orbit coupling a gap in r²SCAN is usually too narrow, so it needn't be nearer the real one than the gap without."], "caution": "Some of these results are doubtful; see the notes after them.", "structure": {"cell": {"a": 5.222, "c": 14.867}, "sites": [["Ca", "3a", 0, 0, 0], ["Pt", "3b", 0, 0, 0.5], ["F", "18f", 0.0329, 0.3673, 0.2437]], "relaxed_in": "r²SCAN", "starting_structure": "a measured one from the Crystallography Open Database"}, "values": {"net_doping_per_cm3": [1e+18, 1e+19, 1e+20, 1e+21], "seebeck_coefficient_microvolt_per_K": {"300 K": [-808, -609, -411, -218], "600 K": [-864, -665, -467, -268], "900 K": [-881, -683, -484, -284]}, "seebeck_coefficient_with_scattering_by_density_of_states_microvolt_per_K": {"300 K": [-742, -544, -346, -160], "600 K": [-829, -631, -432, -236], "900 K": [-861, -663, -464, -266]}, "seebeck_coefficient_by_axis_microvolt_per_K": {"a": {"300 K": [-803, -605, -407, -214], "600 K": [-861, -663, -464, -266], "900 K": [-880, -681, -483, -283]}, "c": {"300 K": [-815, -617, -419, -225], "600 K": [-868, -670, -471, -272], "900 K": [-884, -685, -487, -287]}}, "conductivity_over_relaxation_time_1e18_per_ohm_m_s": {"300 K": [0.0047, 0.047, 0.46, 4.3], "600 K": [0.0028, 0.028, 0.28, 2.7], "900 K": [0.002, 0.02, 0.19, 1.9]}, "conductivity_over_relaxation_time_by_axis_1e18_per_ohm_m_s": {"a": {"300 K": [0.0046, 0.045, 0.45, 4.2], "600 K": [0.0026, 0.026, 0.26, 2.5], "900 K": [0.0018, 0.018, 0.18, 1.8]}, "c": {"300 K": [0.0049, 0.049, 0.49, 4.6], "600 K": [0.0031, 0.031, 0.31, 3.0], "900 K": [0.0022, 0.022, 0.22, 2.1]}}, "fermi_level_above_the_conduction_band_bottom_eV": {"300 K": [-0.19, -0.12, -0.06, 0.0], "600 K": [-0.43, -0.31, -0.19, -0.07], "900 K": [-0.69, -0.51, -0.33, -0.15]}, "conductivity_mass_in_electron_masses": {"300 K": [6.0, 6.0, 6.1, 6.6], "600 K": [10, 10, 10, 11], "900 K": [14, 14, 14, 15]}, "seebeck_mass_in_electron_masses": {"300 K": [11, 11, 11, 11], "600 K": [8.8, 8.8, 8.8, 8.5], "900 K": [6.7, 6.7, 6.7, 6.5]}, "highest_power_factor_over_relaxation_time_1e10_W_per_m_K2_s": {"300 K": 20, "600 K": 19, "900 K": 15}, "doping_at_that_power_factor_per_cm3": {"300 K": 1e+21, "600 K": 1e+21, "900 K": 1e+21}, "seebeck_coefficient_at_that_power_factor_microvolt_per_K": {"300 K": -218, "600 K": -268, "900 K": -284}, "gap_of_these_bands_eV": 2.99}, "ground_state": {"method": "r²SCAN", "program": "dft", "energy_above_hull_meV_per_atom": 0, "magnetic_order": "none"}, "notes_on_the_results": {"notes": ["The electrons are so heavy that they may hop rather than move in bands, which the calculation assumes.", "The bands have a gap of 2.99 eV, against a gap of 3.25 eV without spin–orbit coupling.", "Within 0.3 eV of their bottom, the conduction bands have minima at the zone-boundary point k = (0, 0.5, 1) (3 valleys), at Γ (one valley, 0.06 eV higher) and at the zone-boundary point k = (0, 0.5, 1) (3 valleys, 0.10 eV higher). Here k is in the reciprocal axes of the conventional cell. Valleys with a barrier of under 15 meV between them count as one.", "The highest power factor is sought among the dopings of 10¹⁷ to 10²¹ per cm³ that give the coefficient the carriers' own sign, and leave the Fermi level within 0.5 eV of the gap. At 300, 600 and 900 K it is still rising at one of those limits."], "on_the_method": {"known_error": "In our only tests with gaps over 1 eV in r²SCAN, on three oxides and TiCoSb, whose gaps reach 2.2 eV, it fell short of all 14 measured coefficients, typically by a third."}}, "run_times": {"this_property": ["r²SCAN+SOC single point with band energies, 2 runs (8 atoms, 98 k-points): 8 s (bands at 40 k-points) and 9 s (bands at 60 k-points) on 16 vCPUs (AMD EPYC).", "BoltzTraP2, band interpolation and Boltzmann transport (8 atoms, 5 bands, 60 irreducible k-points): 5 s on 4 vCPUs (Intel Xeon).", "BoltzTraP2, band interpolation and search for valleys (8 atoms, 5 bands, 60 irreducible k-points): 2 s on 4 vCPUs (Intel Xeon).", "Together these used 5.0 vCPU-minutes."]}}